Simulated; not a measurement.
{"formula": "RbCu3O2", "space_group": "P-3m1", "property": "band gap under pressure", "method": {"name": "r²SCAN, from cells of slightly less and more volume with the shape and atoms relaxed, at 0 K", "program": "dft", "known_error": "In our tests of r²SCAN on nine mostly stiff crystals without moments, the gap's dE/d ln V was on average 1.0 eV from the measured one and its dE/dP 7 meV per GPa, though a soft crystal's error per GPa can be many times that."}, "notes": ["The remaining notes are on the crystal's structure and ground state.", "r²SCAN binds monovalent Cu in oxides too weakly against divalent Cu and the metal, by about 0.1 eV for each Cu atom in our test against measurement. So it makes Cu₂O unstable against CuO and Cu, though the real one is stable.", "r²SCAN puts Cu's and Ag's filled d levels too high, so such a compound's gap is typically 0.8 to 1.5 eV too narrow, and can close."], "caution": "Some of these results are doubtful; see the notes after them.", "values": {"gap_slope_with_pressure_meV_per_GPa": 38.3, "gap_slope_with_log_volume_eV": -0.72, "least_direct_gap_slope_with_log_volume_eV": -0.98, "hydrostatic_bulk_modulus_GPa": 18.8}, "structure": {"cell": {"a": 5.062, "c": 5.26}, "sites": [["Rb", "1a", 0, 0, 0], ["Cu", "3f", 0.5, 0, 0.5], ["O", "2d", "1/3", "2/3", 0.289]], "relaxed_in": "r²SCAN", "starting_structure": "a calculated one, made by putting other elements into a structure from the Materials Project or the Crystallography Open Database and relaxing it with the learned potential PET-OMat"}, "ground_state": {"method": "r²SCAN", "program": "dft", "energy_above_hull_meV_per_atom": 11, "band_gap_eV": 1.62, "magnetic_order": "none"}, "notes_on_the_results": {"notes": ["With 2% less and more volume (steps of 0.02 in ln V), and the shape and atoms relaxed, the pressure changes by +0.39 and −0.36 GPa, which is a bulk modulus of 18.8 GPa. Each 1% of volume changes a by 0.18% and c by 0.64%.", "The r²SCAN gap changes by +14 meV when squeezed and by −15 meV when stretched, so dE/d ln V is −0.72 eV and dE/dP is 38.3 meV per GPa.", "The least direct gap changes by +19 meV when squeezed and by −20 meV when stretched, so its dE/d ln V is −0.98 eV and its dE/dP is 52.4 meV per GPa.", "A slope of under 1 eV in the volume is within the method's error, so even its sign is unsure."]}, "run_times": {"this_property": ["r²SCAN relaxation in a fixed cell, 7 runs (6 atoms, 448 k-points): from 14 s (1 step) to 23 s (3 steps) on 4 vCPUs (Intel Xeon), summing to 2.2 min.", "r²SCAN single point with band energies, 3 runs (6 atoms, 5×5×5 k-mesh, bands at 42 k-points): 9 to 10 s each on 4 vCPUs (Intel Xeon), summing to 28 s.", "Together these used 11 vCPU-minutes."]}}